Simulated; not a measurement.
{"formula": "Na4NiPoO6", "space_group": "P-1", "property": "orbital make-up of the electronic states", "method": {"name": "r²SCAN+U (U = 2.4 eV on Ni), with Löwdin's projections of the states", "program": "our DFT code", "known_error": "In our tests on eleven compounds of Cr to Ni, VASP's U, which acts on other orbitals than our DFT code's, gave the d states 1 to 9 points more of the valence edge, in one made the lowest empty state another band's, and moved the d states' centre up by up to 0.4 eV and the anion's p down by up to 0.6 in the five where those were compared, while another choice of orbitals often changes a share by 10 to 60% of itself."}, "notes": ["Our DFT code projects the states on free atoms' orbitals, made orthogonal by Löwdin's method, and our own script averages over energy, so counts and shares are approximate.", "A shell's centre is the mean energy of the middle 80% of its filled states, over all its element's atoms, and its marks are the means around their 10% and 90% points. Its count includes its share of the bonds, so a formally empty shell has one too.", "What a shell has below the lowest energy that is counted, as in the 2s bands of N, O and F, is left out, so its count can be short.", "Energies are from the valence-band top, and states are counted down to −12 eV. A shell may have gaps between its marks, so its centre is a mean and needn't be a level. Weight in a distant band can pull a mark far out, and the centre too.", "The U lowers the filled states of the shell that it acts on and raises the empty ones, so these figures depend on its size.", "The shares of the highest filled and the lowest empty state are means over any states that are degenerate with them. Those within 0.3 eV can differ, since a flatter band nearby can outweigh that state.", "These states are calculated without spin–orbit coupling, which would split Po 6p.", "The remaining notes are on the crystal's structure and ground state.", "Nearly all the compounds of Po from which the hull is built are copies of like elements' compounds, so a missing competing phase is likelier than usual.", "In our tests on oxides of divalent Mn or Ni, the gap in r²SCAN with a U was mostly too narrow, by up to 1.8 eV.", "r²SCAN+U can choose the wrong magnetic order, or give one to a crystal that really has none."], "caution": "Some of these results are doubtful; see the notes after them.", "values": {"filled_shells": {"Ni 3d": {"electrons_per_atom": 8.2, "centre_eV": -2.49, "lower_mark_eV": -4.8, "upper_mark_eV": -0.7}, "Po 6p": {"electrons_per_atom": 1.4, "centre_eV": -4.68, "lower_mark_eV": -5.2, "upper_mark_eV": -3.2}, "O 2p": {"electrons_per_atom": 5.1, "centre_eV": -2.08, "lower_mark_eV": -4.7, "upper_mark_eV": -0.7}}, "shares_within_0.3_eV_of_the_valence_band_top_percent": {"O 2p": 78, "Ni 3d": 20, "the rest": 2}, "shares_within_0.3_eV_of_the_conduction_band_bottom_percent": {"O 2p": 55, "Ni 3d": 2, "the rest": 44}, "shares_of_the_highest_filled_state_percent": {"O 2p": 78, "Ni 3d": 21, "the rest": 2}, "shares_of_the_lowest_empty_state_percent": {"O 2p": 49, "Ni 3d": 1, "the rest": 49}, "other_spins_edge_below_the_valence_band_top_eV": 0.53, "other_spins_edge_above_the_conduction_band_bottom_eV": 0.07, "top_and_bottom_have_opposite_spins": false}, "structure": {"cell": {"a": 5.485, "b": 5.703, "c": 9.682, "alpha": 73.42, "beta": 89.85, "gamma": 80.9}, "sites": [["Na", "1a", 0, 0, 0], ["Na", "1f", 0.5, 0, 0.5], ["Na", "2i", 0.0077, 0.9951, 0.6564], ["Na", "2i", 0.2481, 0.4965, 0.9189], ["Na", "2i", 0.4783, 0.9946, 0.832], ["Ni", "2i", 0.2499, 0.4977, 0.5818], ["Po", "2i", 0.2516, 0.5057, 0.2547], ["O", "2i", 0.0971, 0.2826, 0.7674], ["O", "2i", 0.1191, 0.2999, 0.4504], ["O", "2i", 0.1482, 0.2751, 0.1504], ["O", "2i", 0.3578, 0.7335, 0.0708], ["O", "2i", 0.3831, 0.7026, 0.3844], ["O", "2i", 0.399, 0.7069, 0.6975]], "relaxed_in": "r²SCAN+U (U = 2.4 eV on Ni)", "starting_structure": "a guess, made by putting other elements into another crystal's structure, with its cell estimated from like compounds, by learned potentials and a fit to DFT's volumes"}, "ground_state": {"method": "r²SCAN+U", "program": "our DFT code", "energy_above_hull_meV_per_atom": 0, "magnetic_order": "ferromagnetic", "kind_of_order_is_decided_in_this_method": false}, "notes_on_the_results": {"notes": ["The rest of the states lies in shells that aren't named, such as most elements' outer s, or in no orbital, as between the atoms. At the conduction-band bottom it is so large that the named shells are a poor description. Most metals' empty p shells aren't projected on, so their neighbours' counts and shares take in part of that weight.", "The remaining notes are on the crystal's structure and ground state.", "The magnetic order is undecided, since the lowest states are too close to rank with confidence.", "The gap depends on the order: in r²SCAN+U and on the same k-points, another state, with opposed spins and no net moment, has a gap that is 0.08 eV wider."]}, "run_times": {"this_property": ["Our DFT code, r²SCAN+U single point with density of states (24 atoms, 75 k-points, 660-point k-mesh for the density of states, spin-polarised): 9.8 min on 16 vCPUs (Intel Xeon)."]}}